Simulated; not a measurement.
{"formula": "RbPr2CuS4", "space_group": "Cmcm", "property": "relaxed structure and formation energy", "method": {"name": "r²SCAN+rVV10", "program": "our DFT code"}, "notes": ["A learned potential took the relaxation's first steps, and DFT finished it. No distortion of lower symmetry was looked for, except any that an order of spins or orbitals brings, so the crystal may be unstable against one.", "The hull is built from a list of measured and predicted phases of these elements, in the same method. Most of those were relaxed by a learned potential and then loosely by DFT, which in a few left the potential's cell as it was.", "A label such as S1 counts that element's sites, in the structure's order.", "The formation energy is relative to bcc Rb, double hcp Pr, fcc Cu and orthorhombic S₈.", "Our list of phases has no other structure of this formula, so none was compared.", "Pr is calculated as trivalent, with its 4f electrons held in the core, so their moment and levels are left out. Its PAW file is pslibrary's, regenerated with an added f projector that was set by agreement with VASP.", "Holding 4f in the core leaves false steps in formation energy from one lanthanide to the next. The energy above the hull mostly cancels these steps. A frozen 4f shell overstates the lanthanides' contraction. In our r²SCAN tests against measured cells, insulators' volumes were typically 2% too large with Pr or Nd and 1 to 2% too small with Dy to Tm, against 0.5% too large with Y, La or Lu.", "r²SCAN+rVV10 puts Cu's and Ag's filled d levels too high, so such a compound's gap is typically 0.6 to 1.1 eV too narrow, and can close."], "structure": {"cell": {"a": 4.095, "b": 14.116, "c": 14.052}, "sites": [["Rb", "4c", 0, 0.1049, 0.25], ["Pr", "8f", 0, 0.3652, 0.061], ["Cu", "4c", 0, 0.8351, 0.25], ["S", "4a", 0, 0, 0], ["S", "4c", 0, 0.4246, 0.25], ["S", "8f", 0, 0.2618, 0.6153]], "relaxed_in": "r²SCAN+rVV10", "before_relaxation": {"source": "a calculated one, made by putting other elements into a structure from the Materials Project or the Crystallography Open Database and relaxing it with the learned potential PET-OMat", "space_group": "Cmcm", "cell": {"a": 4.124, "b": 14.225, "c": 14.231}, "sites": [["Rb", "4c", 0, 0.1049, 0.25], ["Pr", "8f", 0, 0.3656, 0.0615], ["Cu", "4c", 0, 0.8338, 0.25], ["S", "4a", 0, 0, 0], ["S", "4c", 0, 0.4221, 0.25], ["S", "8f", 0, 0.26, 0.6129]]}}, "values": {"formation_energy_eV_per_atom": -1.881, "energy_above_hull_meV_per_atom": 0, "band_gap_eV": 1.0, "gap_is_direct": false, "least_direct_gap_eV": 1.11, "density_g_per_cm3": 4.57, "volume_Å3_per_atom": 25.38, "magnetic_order_without_4f_moments": "none", "dimensions_of_bonding": 3, "is_polar": false, "nearest_neighbours_Å": {"Cu–S": 2.34, "Pr–S": 2.79, "Rb–S": 3.27}, "neighbours": {"Rb": "8 S (2 at 3.27, 4 at 3.36 and 2 at 3.81 Å) and 3 Cu (1 at 3.81 and 2 at 3.84 Å) [1 more S at 4.51 Å]", "Pr": "6 S at 2.79 to 2.92 Å and 2 Cu at 3.38 Å [PrS₆ octahedron, angles 85 to 95°]", "Cu": "4 S (2 at 2.34 and 2 at 2.41 Å) and 4 Pr at 3.38 Å [CuS₄ tetrahedron, angles 108 to 117°]", "S1": "4 Pr at 2.92 Å and 2 Rb at 3.81 Å", "S2": "2 Cu at 2.41 Å (117° apart), 2 Pr at 2.79 Å and 2 Rb at 3.27 Å", "S3": "1 Cu at 2.34 Å, 3 Pr (2 at 2.83 and 1 at 2.88 Å) and 2 Rb at 3.36 Å"}, "lowest_mixture_of_other_formulas": [{"formula": "PrCuS2", "space_group": "P2_1/c", "share_of_atoms": 0.5, "formation_energy_eV_per_atom": -1.621, "structure_is_from": "the Materials Project"}, {"formula": "RbPrS2", "space_group": "R-3m", "share_of_atoms": 0.5, "formation_energy_eV_per_atom": -2.118, "structure_is_from": "the Materials Project"}], "energy_above_that_mixture_meV_per_atom": -11}, "notes_on_the_results": {"notes": ["Through its 6 S, Pr shares edges with 5 Pr and 2 Cu, and corners with 3 Pr (Pr–S–Pr 145 to 180°) and 1 Cu. Through its 4 S, Cu shares edges with 4 Pr, and corners with 2 Pr and 2 Cu (Cu–S–Cu 117°). That count leaves out Rb.", "The relaxed crystal is itself among the listed phases, one built by analogy with a form of RbNd₂CuS₄.", "No moments survive from a start with parallel spins.", "The band gap is indirect, from Γ to the zone-boundary point k = (0, 1, 0). The least direct gap lies at the zone-boundary point k = (0, 1, 0). Here k is in the reciprocal axes of the conventional cell."], "on_the_method": {"known_error": "On compounds with a large volume per atom in our tests, it missed measured formation enthalpies by 0.06 eV per atom and volumes by 1.7% on average. Its competing phases and elements may have used any of our builds. Put on one zero, their energies agreed within 0.13 meV per atom in nine of ten, but about one magnetic run in fifty ended in another state."}}, "run_times": {"relaxation_and_ground_state": ["The learned potential PET-OMat, first guess at the structure, which DFT may not use (16 atoms): 11 s on 4 vCPUs (Intel Xeon).", "Our DFT code, r²SCAN+rVV10 single point (16 atoms, 24 k-points, spin-polarised): 35 s on 4 vCPUs (Intel Xeon).", "Our DFT code, r²SCAN+rVV10 single point (16 atoms, 96 k-points): 8 s on 16 vCPUs (Intel Xeon).", "Our DFT code, r²SCAN+rVV10 relaxation (16 atoms, 24 k-points, 5 steps): 14 s on 16 vCPUs (Intel Xeon).", "Our DFT code, r²SCAN+rVV10 single point with band energies (16 atoms, 24 k-points, bands at 60 k-points): 10 s on 16 vCPUs (Intel Xeon).", "Our DFT code, r²SCAN+rVV10 single point with band energies (16 atoms, 24 k-points, bands at 10 k-points): 29 s on 4 vCPUs (Intel Xeon).", "Together these used 14 vCPU-minutes."]}}